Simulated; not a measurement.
{"formula": "Lu", "space_group": "P6_3/mmc", "property": "sound speeds, the Debye temperature, and rough estimates of the thermal conductivity", "method": {"name": "Christoffel's equation for sound, starting from the crystal as relaxed in LDA", "program": "dft", "run_in": "LDA", "by_quantity": ["Debye temperature, longitudinal speed of sound, transverse speed of sound: LDA, from the elastic constants"], "in_general": "The elastic constants, from strained cells in the ground state's own method, give the speeds and the Debye temperature. Cahill's model gives the conductivity of a glass, and Slack's formula a rough one for the crystal, with no scattering calculated and the anharmonicity guessed from Poisson's ratio. In our test on 51 measured crystals, with r²SCAN's elastic constants, Slack's was typically off by a factor of 2.6, either way. The ground state's own program gives the stresses. Our own scripts fit the elastic constants to them, and apply the published formulas."}, "values": {"longitudinal_sound_speed_of_a_polycrystal_in_km/s": 3.08, "shear_sound_speed_of_a_polycrystal_in_km/s": 1.84, "Debye_mean_of_the_sound_speeds_in_km/s": 2.04, "highest_sound_speed_in_any_direction_in_km/s": 3.16, "lowest_sound_speed_in_any_direction_in_km/s": 1.81, "acoustic_impedance_of_a_polycrystal_in_MRayl": 34.4, "Debye_temperature_from_the_elastic_constants_in_K": 205, "least_lattice_thermal_conductivity_at_300_K_by_Cahill's_model_in_W/(m_K)": 0.42, "lattice_thermal_conductivity_at_300_K_by_Slack's_formula_in_W/(m_K)": null}, "structure": {"cell": {"a": 3.384, "c": 5.24}, "sites": [["Lu", "2c", "1/3", "2/3", 0.25]], "relaxed_in": "LDA", "starting_structure": "a measured one from the Crystallography Open Database"}, "notes_on_the_results": {"notes": ["Sound, from the elastic constants by the DFT code's LDA: in a polycrystal 3.08 km/s lengthwise and 1.84 in shear, from a bulk modulus of 55.4 GPa, a shear modulus of 37.8 GPa and a density of 11.18 g/cm³. Its acoustic impedance is 34.4 MRayl.", "The three waves' speeds in km/s are 3.08, 1.84 and 1.81 along a; 3.16, 1.81 and 1.81 along c. Over all directions they range from 1.81 to 3.16.", "Debye temperature: 205 K, from a mean speed of 2.04 km/s, which is over the single crystal's directions and weights the slowest waves most.", "Cahill's model gives 0.42 W/(m K) at 300 K for the conductivity that its lattice would have as a glass, which is roughly the least that it could have.", "In LDA it is a metal, whose electrons carry and scatter heat, so Slack's estimate is left out."]}, "run_times": {"this_calculation": ["LDA relaxation in a fixed cell for the elastic constants, 2 runs (2 atoms, 9,216 k-points, 1 step): 9 s each on 4 vCPUs (AMD EPYC).", "LDA relaxation in a fixed cell for the elastic constants, 2 runs (2 atoms, 9,216 k-points, 3 steps): 49 to 67 s each on 16 vCPUs (AMD EPYC).", "Together these used 32 vCPU-minutes."]}}